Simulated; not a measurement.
{"formula": "Ba2LaMoO6", "space_group": "C2/m", "property": "a calculation that gave no result", "of": {"calculation": "magnetocrystalline anisotropy", "settings": {"functional": "r2SCAN", "self-consistent": false}}, "method": {"name": "magnetocrystalline anisotropy, for the crystal as relaxed in r²SCAN+U (U = 2.7 eV on Mo)", "program": "dft"}, "notes": ["The remaining notes are on the crystal's structure and ground state.", "The gap in r²SCAN+U may be too narrow, but a U on Mo or W can also open a gap in a crystal that is really a metal.", "r²SCAN+U can choose the wrong magnetic order, or give one to a crystal that really has none.", "A U can give moments to a compound with one d electron that really has none, as it does the metal SrVO₃, and VO₂, whose ions really pair.", "With a U, an order of the d orbitals can distort a crystal far more than it really does."], "caution": "The crystal's structure or ground state is in some doubt; see the notes after the results.", "structure": {"cell": {"a": 8.47, "b": 8.771, "c": 6.031, "beta": 134.56}, "sites": [["Ba", "4g", 0, 0.2525, 0], ["La", "2c", 0, 0, 0.5], ["Mo", "2d", 0, 0.5, 0.5], ["O", "4h", 0, 0.2688, 0.5], ["O", "4i", 0.2292, 0, 0.3986], ["O", "4i", 0.3213, 0, 0.0408]], "relaxed_in": "r²SCAN+U (U = 2.7 eV on Mo)", "starting_structure": "a guess, made by putting other elements into another crystal's structure, and relaxing or resizing it with learned potentials"}, "ground_state": {"method": "r²SCAN+U", "program": "dft", "energy_above_hull_meV_per_atom": 18, "magnetic_order": "antiferromagnetic"}, "notes_on_the_results": {"notes": ["The anisotropy is not settled, since second variation couldn't be solved, and self-consistent runs alone aren't made for an order of so low a symmetry. The finest k-mesh has 63 points, with a smearing of 0.05 eV.", "The remaining notes are on the crystal's structure and ground state.", "The crystal's relaxation began in space group I4/m with 10 atoms in the primitive cell, and didn't keep that symmetry."]}, "run_times": {"this_calculation": ["r²SCAN single point with force-theorem magnetic anisotropy, stopped by an error (20 atoms, 30 k-points, spin-polarised): 26 s on 16 vCPUs (AMD EPYC).", "r²SCAN single point (20 atoms, 30 k-points, spin-polarised): 64 s on 4 vCPUs (Intel Xeon).", "r²SCAN single point (20 atoms, 63 k-points, spin-polarised): 44 s on 16 vCPUs (Intel Xeon).", "pymatgen, Ewald sums of magnetic dipoles: 2 s on 4 vCPUs (AMD EPYC).", "Together these used 23 vCPU-minutes."]}}